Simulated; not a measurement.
{"formula": "Cu2CdSiTe2Se2", "space_group": "Fmm2", "property": "band gap under pressure", "method": {"name": "r²SCAN+rVV10, from cells of slightly less and more volume with the shape and atoms relaxed, at 0 K", "program": "dft", "known_error": "In our tests of r²SCAN on nine mostly stiff crystals without moments, the gap's dE/d ln V was on average 1.0 eV from the measured one and its dE/dP 7 meV per GPa, though a soft crystal's error per GPa can be many times that."}, "notes": ["The slopes leave out spin–orbit coupling, which can change them.", "The remaining notes are on the crystal's structure and ground state.", "r²SCAN+rVV10 puts Cu's and Ag's filled d levels too high, so such a compound's gap is typically 0.6 to 1.1 eV too narrow, and can close."], "structure": {"cell": {"a": 8.347, "b": 8.419, "c": 11.27}, "sites": [["Cu", "8b", 0.25, 0.25, 0], ["Cd", "4a", 0, 0, 0.2271], ["Si", "4a", 0, 0, 0.7296], ["Te", "8c", 0, 0.2308, 0.8715], ["Se", "8d", 0.2215, 0, 0.6047]], "relaxed_in": "r²SCAN+rVV10", "starting_structure": "a calculated one from the Open Quantum Materials Database"}, "values": {"gap_slope_with_pressure_meV_per_GPa": 44.6, "gap_slope_with_log_volume_eV": -2.78, "least_direct_gap_slope_with_log_volume_eV": -2.78, "hydrostatic_bulk_modulus_GPa": 62.2}, "ground_state": {"method": "r²SCAN+rVV10", "program": "dft", "energy_above_hull_meV_per_atom": 32, "band_gap_eV": 0.58, "band_gap_with_spin_orbit_eV": 0.49, "magnetic_order": "none"}, "notes_on_the_results": {"notes": ["With 2% less and more volume (steps of 0.02 in ln V), and the shape and atoms relaxed, the pressure changes by +1.30 and −1.18 GPa, which is a bulk modulus of 62.2 GPa. Each 1% of volume changes a by 0.31%, b by 0.30% and c by 0.38%.", "The r²SCAN+rVV10 gap changes by +55 meV when squeezed and by −56 meV when stretched, so dE/d ln V is −2.78 eV and dE/dP is 44.6 meV per GPa.", "The gap stays direct, so the least direct gap has nearly the same slope."]}, "run_times": {"this_property": ["r²SCAN+rVV10 relaxation in a fixed cell, 6 runs (8 atoms, 200 k-points): from 13 s (1 step) to 28 s (6 steps) on 16 vCPUs (AMD EPYC), summing to 2.2 min.", "r²SCAN+rVV10 single point with band energies, 3 runs (8 atoms, 128 k-points): from 21 s (bands at 33 k-points) to 23 s (bands at 50 k-points) on 4 vCPUs (AMD EPYC), summing to 66 s.", "Together these used 39 vCPU-minutes."]}}